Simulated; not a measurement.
{"formula": "Pb2O3", "space_group": "P2_1/c", "property": "point defect", "of": {"defect": "N on O's site", "site": ["O", "4e", 0.0629, 0.0697, 0.3584]}, "method": {"name": "r²SCAN supercell at one k-point, searched from several starting structures in PBEsol, corrected for its size, and set against HSE06's band edges", "program": "VASP 6.6.1, with our DFT code for the band edges and the permittivity, and pydefect 0.10.1 for the correction", "known_error": "Twenty-four acceptors' levels were 0.26 eV from measured ones on average, and mostly too deep; formation energies were 0.5 eV off for Schottky and Frenkel pairs, nearly all in halides, and a like calculation of neutral oxygen vacancies was 0.8 eV off."}, "notes": ["Charges from +1 to −1 were calculated, in a supercell of 60 atoms whose images lie 9.5 Å apart. There, at one mean-value k-point, away from Γ, VASP relaxed nine defect structures with PBEsol, and then, with r²SCAN, the best at each charge that the defect held. A relaxation stops, often at its first step in the second functional, once it is predicted to gain under 4 meV more in the first or 8 meV in the second, and that gain is counted. One that runs out of steps may have up to 50 meV left. The size correction (after Kumagai and Oba) uses a static permittivity of 21 to 34 by axis. Of three sites it is on the one that is lowest at a charge of −1, by 0.23 and 0.41 eV in PBEsol. Its other charges were started only there, and on another site its levels may differ.", "Only the nearest neighbours are listed, so longer bonds may be left out.", "The remaining notes are on the crystal's structure and ground state.", "The gap in r²SCAN is typically 20 to 30% too narrow, by our tests."], "caution": "Some of these results are doubtful; see the notes after them.", "structure": {"cell": {"a": 7.601, "b": 5.673, "c": 7.879, "beta": 113.02}, "sites": [["Pb", "4e", 0.0871, 0.2457, 0.1165], ["Pb", "4e", 0.3876, 0.7423, 0.8499], ["O", "4e", 0.0629, 0.0697, 0.3584], ["O", "4e", 0.1907, 0.5899, 0.551], ["O", "4e", 0.3677, 0.1272, 0.7621]], "relaxed_in": "r²SCAN", "starting_structure": "a calculated one from the Materials Project"}, "values": {"host_band_gap_eV": 2.0, "stable_charges": [1, -1], "further_charges_may_be_stable": true, "transition_levels": [{"charges": "+1/-1", "above_valence_band_eV": 0.78, "below_conduction_band_eV": 1.21}], "formation_energy_with_fermi_level_at_valence_band_top_eV": {"+1": 4.24, "-1": 5.8}, "formation_energy_with_fermi_level_in_mid_gap_eV": 4.8, "growth_for_these_energies": {"chemical_potentials_from_elements_at_0_K_eV": {"N": -1.03, "O": -0.26}, "in_equilibrium_with": ["the phases into which the crystal would decompose, in its place", "N₂ gas at 1000 K and 1 bar", "solid Pb₃O₄ from the Materials Project"]}}, "ground_state": {"method": "r²SCAN", "program": "our DFT code", "energy_above_hull_meV_per_atom": 9, "magnetic_order": "none"}, "notes_on_the_results": {"notes": ["Aligned by the mean electrostatic potential, HSE06's valence-band top lies 0.42 eV below r²SCAN's, and its conduction-band bottom 0.18 eV above r²SCAN's, whose gap is 1.40 eV with the supercell's settings. These values leave out spin–orbit coupling, which narrows the ground state's gap by 0.02 eV. Unless it is said below, a deep level stays put while those edges move, so its depth changes by that edge's shift.", "The level (+1/−1) is where those two charges cross, but the charge 0 may be stable between them, since the search for a trapped hole found only one that has at most a quarter of its orbital on any one atom, and whose depth this method can't give. Such a carrier can still be a small polaron that one atom shares with its neighbours. By r²SCAN or r²SCAN+rVV10, with the self-interaction taken out, most that we examined had over two thirds of their orbital on seven atoms. The charge of +1 may not be stable at all, since the state at a charge of 0 may lie lower.", "At a charge of −1, it has 3 Pb at 2.20 Å, where O had 3 Pb at 2.22 Å, and lies 0.3 Å off the site. At a charge of +1, it has 4 Pb at 2.27 to 2.36 Å, where O had 3 Pb at 2.22 Å, and lies 0.5 Å off the site.", "By these energies the crystal can't form from O₂ at 1000 K and 1 bar (−1.10 eV for O), so, of the growths that its competing phases allow, the one that needs the least of that gas is taken, whether or not it is the best. These energies put the crystal 9 meV per atom above its competing phases of other formulas, which is within the functional's error, so it is taken as level with them, which narrows the chemical potentials' range or fixes them.", "These further numbers aren't settled. A state at a charge of 0 isn't counted, since a carrier might trap itself more deeply. If it is counted, then by r²SCAN's own states, at +1, 0 and −1, the metastable (0/−1) lies 0.39 eV above the valence-band top. A carrier in a wide orbital is counted from its band edge there, and moves with it from r²SCAN to HSE06. The energy of a hole in a wide orbital depends on the cell. At its one k-point, the perfect crystal's highest filled level lies 0.00 eV below the valence-band top. At a charge of 0 the search for a trapped hole found one that is bound by 0.66 eV, but only 21% of it lies on its leading atom. The distortion that traps the hole costs 0.46 eV, so that its light would peak at 0.88 eV.", "The remaining notes are on the crystal's structure and ground state.", "Learned potentials relaxed some other structures of this formula and put them higher, and DFT didn't calculate them, so one may still be lower."]}, "run_times": {"this_property": ["Our DFT code, r²SCAN single point (20 atoms, 36 k-points): 13 s on 4 vCPUs (AMD EPYC).", "Our DFT code, HSE06 single point with band energies (20 atoms, 75 k-points, bands at 2 k-points): 4.9 min on 16 vCPUs (AMD EPYC).", "Our DFT code, r²SCAN single point with band energies (20 atoms, 75 k-points, bands at 4 k-points): 28 s on 4 vCPUs (AMD EPYC).", "Our DFT code, r²SCAN DFPT Γ-point phonons, permittivity and Born charges with their ground state (20 atoms, 60 k-points, further k-points of its own for the field's response): 88 s on 16 vCPUs (AMD EPYC).", "pydefect, finite-size charge corrections, 19 runs: 2 to 4 s each on 4 vCPUs (AMD EPYC), summing to 55 s.", "Its runs, timed or not, include those on the perfect crystal, and any on an element, but not those behind its hull of competing phases."]}}